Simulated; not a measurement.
{"series": "Hyperfine couplings: pairs of H in oxygen vacancies in amorphous In–Zn oxide (In:Zn = 1:1)", "what_changes": "the site", "about": "These values are gathered from the members' own records, and the series may have further members that aren't given here. A pair of members is compared in the methods that have both. The methods disagree on it if two put it in opposite orders, each by more than any stated margin, and it's otherwise too close to tell if one is within that margin. Signs are counted likewise. A percentage is null where the mean size is within the margin. Agreement between methods doesn't show that they're right.", "quantities": [{"quantity": "¹H's isotropic coupling at an H that isn't a hydroxyl's at charge +1 (with a neutral H atom or a hole on O), in MHz", "methods_and_checks": ["Plane-wave PAW DFT in VASP 6.6.1, with the potentials In_d, Ga_d_GW, Zn, O and H, at 450 eV, in a periodic amorphous cell of about 72 metal atoms, made self-consistent at the one k-point (¼, ¼, ¼). Each run begins with a rough one in PBEsol, which in a charged cell gives a BRMIX warning, as it starts from neutral atoms. Every run is a single point at a structure that r²SCAN relaxed in our DFT code, in a cell that a learned potential had quenched. A defect's structure is a minimum from a search about one site. It needn't be the lowest there, nor its charge the stable one. The cell has one defect for about 100 O, and a uniform background cancels any charge. Its O are matched to the perfect film's by the least movement, which also names any vacant site, and a distance from the defect is from the nearest of that site and its H. r²SCAN and LAK are meta-GGAs, and HSE06 is a screened hybrid. A hyperfine coupling, as ESR or ENDOR sees it, is between the cell's one unpaired electron and a nucleus, with the atoms at rest, scalar relativity and no spin–orbit coupling. It has an isotropic (Fermi contact) part and a dipolar one, and its principal values include both. The core's polarisation is included for O, and left out for the metals. The nuclear g-factors are 5.586 for ¹H, −0.758 for ¹⁷O, 1.231 for ¹¹⁵In, 1.344 for ⁶⁹Ga and 0.350 for ⁶⁷Zn, from PySCF's table. An atom's spin is that within its own sphere, so the atoms' spins add up to less than one, and H's small sphere holds only about 37% of a neutral H atom's. The spread is the share of the atoms over which the spin lies, by the participation ratio of their spins' sizes. The pattern's standard deviation is that in field of all the ESR lines together, resolved splittings included, from the couplings of all the cell's In, Ga and H, taken as those isotopes, over all directions, at a g of 2 and in a much greater field. It isn't one line's width, and where one nucleus gives most of it, ESR may see separate lines. In, Ga and Zn count as bonded to O within 2.65, 2.35 and 2.5 Å, and to H within 2.45, 2.2 and 2.25, and H to O within 1.3. Such a form is almost never the stable one, and many sites have none. Of about 2,100, 99% lay over the mean of the two neighbouring charges in HSE06, and a neutral H atom by 1.7 to 3.2 eV. In eight small radicals in r²SCAN, each element's largest principal values were on average within 3% of those of PySCF with all electrons. In another, whose spin lies in a p orbital of O, r²SCAN's isotropic part there was 50% too large, and HSE06's 4%. At a Zn with spin in its d shell, the core's term that is left out can exceed the isotropic coupling. In six defects' cells in r²SCAN, four k-points moved the largest isotropic coupling by at most 3%, though in three the gap closed, so a larger cell, which wasn't tried, might not hold the electron so. LAK's and HSE06's values are at r²SCAN's structure, and would differ at their own. No second code has repeated a film. Against the largest principal values at ten nuclei, of interstitial Zn in ZnSe, H in CaF₂, muonium in MgO and the radicals ZnH, GaO and InO, HSE06's median miss was 5%, with eight within 30%, which passes our bars of 15% and three quarters. r²SCAN's was 5%, and LAK's 6%. But the only Ga and In among them, in GaO and InO, were 46 and 68% too small in HSE06, 30 and 44% in r²SCAN, and 10 and 12% in LAK. We found no measured coupling of a vacancy, or in a film."], "members": [{"member": "cell 1, site 97, H 161 (Zn2)", "note": "Its form relaxes to another structure in HSE06, and ionises.", "r²SCAN": 526.0, "LAK": 506.0, "HSE06": 694.0}, {"member": "cell 1, site 97, H 162 (In2)", "note": "Its form relaxes to another structure in HSE06, and ionises.", "r²SCAN": 100.0, "LAK": 91.0, "HSE06": 118.0}], "agreement": {"margin": 10.0, "all methods": {"on_each_member's_sign": {"agree": 2, "disagree": 0}, "on_each_pair's_order": {"agree": 1, "disagree": 0}}, "LAK against r²SCAN": {"on_each_member's_sign": {"agree": 2, "disagree": 0}, "on_each_pair's_order": {"agree": 1, "disagree": 0}, "mean_difference": -14.5, "mean_absolute_difference_as_percent_of_the_mean_size": 4.6, "mean_absolute_difference_in_changes_between_members_as_percent_of_their_mean_size": 2.6}, "HSE06 against r²SCAN": {"on_each_member's_sign": {"agree": 2, "disagree": 0}, "on_each_pair's_order": {"agree": 1, "disagree": 0}, "mean_difference": 93.0, "mean_absolute_difference_as_percent_of_the_mean_size": 29.7, "mean_absolute_difference_in_changes_between_members_as_percent_of_their_mean_size": 35.2}}}]}